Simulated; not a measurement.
{"formula": "GdFeC2", "space_group": "Amm2", "property": "magnetic moments under pressure", "method": {"name": "r²SCAN, from cells of slightly less and more volume with the shape and atoms relaxed, at 0 K", "program": "dft", "known_error": "In our tests of r²SCAN on three strongly magnetic metals, the net moment's fall with pressure was within 12% of the measured one in two of them, but three times too small in YFe₂, and in 29 crystals whose d ln m/d ln V was 1 or more, another meta-GGA found no magnetic order in half, and typically differed by a factor of two in the rest."}, "notes": ["The remaining notes are on the crystal's structure and ground state.", "A real form can lie above another if it is made at high pressure or temperature. DFT can also misrank two forms, as r²SCAN puts rutile above anatase, and hcp Co above bcc.", "r²SCAN puts the magnetic metals Cr, Fe and Co too low in energy beside many of their compounds, so one that has been made can seem unstable, most of all where that element is among its competing phases.", "r²SCAN can give a metal moments that are too large, or that the real one lacks, and can choose the wrong order."], "caution": "The crystal's structure or ground state is in some doubt; see the notes after the results.", "structure": {"cell": {"a": 3.807, "b": 4.535, "c": 5.919}, "sites": [["Gd", "2a", 0, 0, 0], ["Fe", "2b", 0.5, 0, 0.4067], ["C", "4e", 0.5, 0.1553, 0.7169]], "relaxed_in": "r²SCAN", "starting_structure": "a calculated one from the Materials Project"}, "values": {"log_moment_slope_with_log_volume": 0.38, "hydrostatic_bulk_modulus_GPa": 139}, "ground_state": {"method": "r²SCAN", "program": "dft", "energy_above_hull_meV_per_atom": 19, "magnetic_order": "antiferromagnetic", "kind_of_order_is_decided_in_this_method": false}, "notes_on_the_results": {"notes": ["With 2% less and more volume (steps of 0.02 in ln V), and the shape and atoms relaxed, in the same magnetic order, the pressure changes by +2.90 and −2.66 GPa, which is a bulk modulus of 139 GPa. Each 1% of volume changes a by 0.54%, b by 0.23% and c by 0.23%.", "The integral of the spin density's size, which is 2.35 μB per atom, changes by −0.78% when squeezed and by +0.75% when stretched, so d ln m/d ln V is 0.38.", "The remaining notes are on the crystal's structure and ground state.", "Another structure of this formula, one from our own calculations in space group Cc, lies 14 meV per atom below the crystal.", "The magnetic order is undecided, since the lowest states are too close to rank with confidence.", "In its magnetic order, a distortion strains the crystal by up to 1.0% and shifts atoms by up to 0.02 Å, which is averaged out in the structure that is given."]}, "run_times": {"this_property": ["r²SCAN relaxation in a fixed cell, 9 runs (8 atoms, 980 k-points, spin-polarised): from 53 s (3 steps) to 1.9 min (6 steps) on 16 vCPUs (AMD EPYC), summing to 12 min."]}}